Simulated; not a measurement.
{"formula": "BaSr2CaSe4", "space_group": "P2/m", "property": "electronic permittivity and Born charges", "method": {"name": "HSE06 perturbation theory, with the ions held, on the structure from r²SCAN+rVV10", "program": "dft", "known_error": "In our tests of HSE06 on 19 crystals without moments, the electronic permittivity was typically 2% from the measured one, and at worst 35% too low."}, "notes": ["The indices and the reflectance, at normal incidence, hold well below the gap and above the vibrations, and the polarisability is by Clausius and Mossotti's relation. A single permittivity is a mean over directions, and the single index and the reflectance follow from the mean electronic permittivity. The principal indices are listed lowest first, and the birefringence is their spread.", "Tensors have x along a and y in the plane of a and b, and a Born tensor is that of the atom at its site's listed position, with a row for each direction of the field. An element's sites are numbered in the structure's order.", "The structure's stability wasn't tested in HSE06.", "The remaining notes are on the crystal's structure and ground state.", "The gap in r²SCAN+rVV10 is typically 20 to 30% too narrow, by our tests."], "caution": "Some of these results are doubtful; see the notes after them.", "values": {"electronic_permittivity": 4.77, "refractive_index": 2.18, "principal_refractive_indices": [2.181, 2.182, 2.187], "birefringence": 0.006, "reflectance_below_the_gap": 0.138, "electronic_polarisability_Å3_per_formula_unit": 32.7, "electronic_permittivity_tensor": [[4.76, 0, 0], [0, 4.76, 0], [0, 0, 4.78]], "born_charges_e": [{"site": "Ba", "mean": 2.51, "tensor": [[2.44, 0, 0], [0, 2.5, 0], [0, 0, 2.61]]}, {"site": "Sr1", "mean": 2.4, "tensor": [[2.4, 0, 0.01], [0, 2.35, 0], [0, 0, 2.46]]}, {"site": "Sr2", "mean": 2.33, "tensor": [[2.38, 0, 0.02], [0, 2.36, 0], [0.02, 0, 2.25]]}, {"site": "Ca", "mean": 2.37, "tensor": [[2.38, 0, -0.02], [0, 2.41, 0], [-0.02, 0, 2.31]]}, {"site": "Se1", "mean": -2.4, "tensor": [[-2.39, 0, -0.01], [0, -2.4, 0], [-0.01, 0, -2.4]]}, {"site": "Se2", "mean": -2.41, "tensor": [[-2.41, 0, 0.01], [0, -2.4, 0], [0.01, 0, -2.42]]}]}, "structure": {"cell": {"a": 7.671, "b": 4.43, "c": 7.68, "beta": 109.43}, "sites": [["Ba", "1a", 0, 0, 0], ["Sr", "1e", 0.5, 0.5, 0], ["Sr", "1g", 0.5, 0, 0.5], ["Ca", "1f", 0, 0.5, 0.5], ["Se", "2m", 0.2462, 0, 0.737], ["Se", "2n", 0.2553, 0.5, 0.2639]], "relaxed_in": "r²SCAN+rVV10", "starting_structure": "a calculated one from the Alexandria database"}, "ground_state": {"method": "r²SCAN+rVV10", "program": "dft", "energy_above_hull_meV_per_atom": 40, "magnetic_order": "none"}, "notes_on_the_results": {"notes": ["Those differ slightly, which adds to the error of any difference between the runs, and can by itself fail a check.", "The field's k-mesh was a little too coarse. So HSE06's response is corrected by two thirds of the change that r²SCAN shows from that mesh to a converged one, since HSE06's electronic permittivity changed by about that share in our tests. Uncorrected, the mean electronic permittivity is 4.68."]}, "run_times": {"this_property": ["HSE06 single point (8 atoms, 16 k-points): 16 s on 16 vCPUs (Intel Xeon).", "HSE06 DFPT permittivity and Born charges with their ground state (8 atoms, 16 k-points): 7.0 min on 16 vCPUs (Intel Xeon).", "r²SCAN DFPT permittivity and Born charges with their ground state (8 atoms, 16 k-points): 2.7 min on 4 vCPUs (Intel Xeon).", "r²SCAN DFPT permittivity and Born charges with their ground state (8 atoms, 54 k-points, further k-points of its own for the field's response): 23 s on 16 vCPUs (AMD EPYC).", "Together these used 2.2 vCPU-hours."]}}